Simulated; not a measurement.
{"formula": "Tb5Br8", "space_group": "C2/m", "property": "magnetic moments under pressure", "method": {"name": "r²SCAN+rVV10, from cells of slightly less and more volume with the shape and atoms relaxed, at 0 K", "program": "our DFT code", "known_error": "In our tests of r²SCAN on three strongly magnetic metals, the net moment's fall with pressure was within 12% of the measured one in two of them, but three times too small in YFe₂, and in 29 crystals whose d ln m/d ln V was 1 or more, another meta-GGA found no magnetic order in half, and typically differed by a factor of two in the rest; none of those tests used our PAW files with 4f in the core."}, "notes": ["The remaining notes are on the crystal's structure and ground state.", "Tb is calculated as trivalent, with its 4f electrons held in the core, so their moment and levels are left out. Its PAW file is pslibrary's, regenerated with an added f projector that was set by agreement with VASP.", "Without a U, r²SCAN+rVV10 can turn an insulating oxide or halide with moments into a metal.", "r²SCAN+rVV10 can give a metal moments that are too large, or that the real one lacks, and can choose the wrong order."], "caution": "The crystal's structure or ground state is in some doubt; see the notes after the results.", "values": {"log_moment_slope_with_log_volume": -1.67, "hydrostatic_bulk_modulus_GPa": 25.2}, "structure": {"cell": {"a": 19.773, "b": 3.87, "c": 13.875, "beta": 132.05}, "sites": [["Tb", "2a", 0, 0, 0], ["Tb", "4i", 0.149, 0, 0.662], ["Tb", "4i", 0.4835, 0, 0.6248], ["Br", "4i", 0.0381, 0, 0.2356], ["Br", "4i", 0.2901, 0, 0.4214], ["Br", "4i", 0.3251, 0, 0.1599], ["Br", "4i", 0.3613, 0, 0.8978]], "relaxed_in": "r²SCAN+rVV10", "starting_structure": "a calculated one from the Materials Project"}, "ground_state": {"method": "r²SCAN+rVV10", "program": "our DFT code", "energy_above_hull_meV_per_atom": 61, "magnetic_order_without_4f_moments": "ferrimagnetic", "kind_of_order_is_decided_in_this_method": false}, "notes_on_the_results": {"notes": ["With 2% less and more volume (steps of 0.02 in ln V), and the shape and atoms relaxed, in the same magnetic order, the pressure changes by +0.55 and −0.46 GPa, which is a bulk modulus of 25.2 GPa. Each 1% of volume changes a by 0.41%, b by 0.35% and c by 0.47%, and the angles too.", "The integral of the spin density's size, which is 0.22 μB per atom, changes by +2.78% when squeezed and by −3.92% when stretched, so d ln m/d ln V is −1.67. The net moment changes by 0.000 and +0.001 μB per formula unit.", "The remaining notes are on the crystal's structure and ground state.", "The magnetic order is undecided, since the lowest states are too close to rank with confidence.", "In its magnetic order, a distortion shifts atoms by up to 0.01 Å, which is averaged out in the structure that is given."]}, "run_times": {"this_property": ["Our DFT code, r²SCAN+rVV10 relaxation in a fixed cell, 9 runs (26 atoms, 150 k-points, spin-polarised): from 3.3 min (3 steps) to 10 min (5 steps) on 16 vCPUs (AMD EPYC), summing to 58 min."]}}